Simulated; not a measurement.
{"formula": "RbRu2O8", "space_group": "R-3m", "property": "relaxed structure and formation energy", "method": {"name": "r²SCAN", "program": "dft", "known_error": "On oxides and halides in our tests, it missed measured formation enthalpies by 0.07 eV per atom and volumes by 1% on average. Its competing phases and elements may have used any of our builds. Put on one zero, their energies agreed within 0.13 meV per atom in nine of ten, but about one magnetic run in fifty ended in another state."}, "notes": ["A learned potential took the relaxation's first steps, and DFT finished it. No distortion of lower symmetry was looked for, except any that an order of spins or orbitals brings, so the crystal may be unstable against one.", "The hull is built from a list of measured and predicted phases of these elements, in the same method. Most of those were relaxed by a learned potential and then loosely by DFT, which in a few left the potential's cell as it was.", "In our tests the cohesive energies of 22 transition metals missed by 0.4 eV per atom on average, and a compound carries its elements' errors in proportion.", "The states at the Fermi level are averaged over about 0.1 eV.", "A label such as O1 counts that element's sites, in the structure's order.", "The formation energy is relative to bcc Rb, hcp Ru and O₂ molecules.", "Without a U, r²SCAN can turn an insulating oxide or halide with moments into a metal.", "r²SCAN can give a metal moments that are too large, or that the real one lacks, and can choose the wrong order."], "caution": "Some of these results are doubtful; see the notes after them.", "values": {"formation_energy_eV_per_atom": -0.962, "energy_above_hull_meV_per_atom": 42, "cohesive_energy_eV_per_atom": 4.24, "band_gap_eV": 0.0, "states_at_fermi_level_per_eV_per_atom": 0.55, "unenhanced_sommerfeld_coefficient_mJ_per_K2_per_mol_of_atoms": 1.3, "density_g_per_cm3": 3.61, "volume_Å3_per_atom": 17.38, "magnetic_order": "ferromagnetic", "kind_of_order_is_decided_in_this_method": true, "net_moment_μB_per_formula_unit": 1.0, "dimensions_of_bonding": 3, "is_polar": false, "nearest_neighbours_Å": {"Ru–O": 1.7, "Rb–O": 2.95}, "neighbours": {"Rb": "14 O (2 at 2.95 and 12 at 3.22 Å)", "Ru": "4 O (3 at 1.70 and 1 at 1.71 Å) [RuO₄ tetrahedron]", "O1": "1 Ru at 1.71 Å and 1 Rb at 2.95 Å", "O2": "1 Ru at 1.70 Å and 2 Rb at 3.22 Å"}, "shortest_distances_of_other_pairs_Å": {"Rb–Ru": 3.9}, "lowest_mixture_of_other_formulas": [{"formula": "Rb2Ru7O18", "space_group": "P-1", "share_of_atoms": 0.491, "formation_energy_eV_per_atom": -1.219, "structure_is_by_analogy": true}, {"formula": "RbRuO4", "space_group": "I4_1/a", "share_of_atoms": 0.327, "formation_energy_eV_per_atom": -1.221, "structure_is_by_analogy": true}, {"formula": "O2", "space_group": "C2/m", "share_of_atoms": 0.182, "formation_energy_eV_per_atom": -0.028, "structure_is_from": "the Materials Project"}], "energy_above_that_mixture_meV_per_atom": 42}, "structure": {"cell": {"a": 5.73, "c": 20.168}, "sites": [["Rb", "3a", 0, 0, 0], ["Ru", "6c", 0, 0, 0.2311], ["O", "6c", 0, 0, 0.1463], ["O", "18h", 0.1608, 0.8392, 0.2604]], "relaxed_in": "r²SCAN", "before_relaxation": {"source": "a calculated one from the Alexandria database", "space_group": "C2/m", "cell": {"a": 11.729, "b": 5.738, "c": 7.294, "beta": 113.97}, "sites": [["Rb", "2a", 0, 0, 0], ["Ru", "4i", 0.2092, 0, 0.6986], ["O", "4i", 0.1571, 0, 0.439], ["O", "4i", 0.371, 0, 0.8096], ["O", "8j", 0.153, 0.2429, 0.7757]]}}, "notes_on_the_results": {"notes": ["The crystal's relaxation moved far from the starting structure.", "The crystal's relaxation began in space group C2/m with 11 atoms in the primitive cell, and ended within 0.03 Å of the higher symmetry of space group R-3m.", "Another structure of this formula, one from Alexandria in space group C2/m, is level with the crystal, and has nearly the same volume.", "Its Fermi level lies about 0.2 eV above a gap of about 2.5 eV, with 1 electron between them for every 11 atoms."]}, "run_times": {"relaxation_and_ground_state": ["The learned potential PET-MAD, first guess at the structure, which DFT may not use (11 atoms): 14 s on 4 vCPUs (AMD EPYC).", "r²SCAN single point, 2 runs (11 atoms): 15 s (60 k-points, spin-polarised) and 15 s (144 k-points, light settings) on 4 vCPUs (Intel Xeon).", "r²SCAN single point, 17 runs (spin-polarised): from 3 s (11 atoms, 144 k-points, light settings) to 36 s (22 atoms, 240 k-points) on 16 vCPUs, summing to 4.2 min.", "r²SCAN relaxation, 8 runs: from 12 s (22 atoms, 120 k-points, spin-polarised, 2 steps) to 98 s (22 atoms, 100 k-points, spin-polarised, 13 steps) on 16 vCPUs, summing to 4.3 min.", "r²SCAN single point with band energies, 2 runs (11 atoms, 486 k-points, spin-polarised): 13 s (bands at 320 k-points) and 17 s (bands at 29 k-points) on 16 vCPUs.", "Together these used 2.4 vCPU-hours."]}}